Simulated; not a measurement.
{"material": "amorphous Hf₀.₈Si₀.₂O₂ on Ge", "family": "amorphous insulators on silicon, germanium and other cubic channels", "design": {"channel": "Ge", "host": "Hf", "guest": "Si", "share": 0.2, "nitrogen": 0}, "what": "one cell of amorphous Hf₀.₈Si₀.₂O₂", "formula": "Hf28O70Si7", "method": "Quenched from the melt with the learned potential PET-MAD, which also gave the vibrations, and relaxed with its cell in r²SCAN (our DFT code). The gap with vibrations is from one snapshot, so its difference from the gap at rest is noisy. A gap is at Γ. It passes over one filled level for every 20 anions, and up to as many empty ones that are spread over fewer than ten atoms. The optical permittivity is from r²SCAN in VASP.", "check_against_measurements": {"summary": "This method failed its check, against internal photoemission from one group on 12 channels and photoemission from seven groups on silicon. Between channels, a change in the insulator's conduction edge over the channel's valence edge was 0.68 eV off (root mean square), where 0.5 was allowed and predicting no change gives 0.70. A change of insulator was 0.69 eV off for electrons, against 0.64, and 0.87 for holes, against 0.92. Without silica, both were about twice as far off as predicting no change. Against internal photoemission, the conduction edges of insulators other than silica lay 0.5 eV too low on silicon, on average, and 0.5 eV too high on germanium. Barriers for holes were 0.7 eV too high on average, and Al₂O₃'s and HfO₂'s on silicon 0.9 to 2.3 eV too high. Nine of the alloy channels weren't compared, SiGe among them. The channel's gap, which the barrier for electrons subtracts, is unchecked, as are the density, the permittivity and the bonds.", "properties": {}}, "caveats": ["By our own rule, a cell is partly crystallised if its cations' strongest Bragg peak is over half a perfect crystal's. Glassy ones have 0.15 to 0.4 of it, and some lie between.", "The hybrid's gaps of these glasses can miss those of real films by about 2 eV either way. Silica's is 9.9 eV against a measured 8.9 (Afanas'ev and Stesmans, 2000)."], "quench_ps": 13.8, "partly_crystallised": false, "density_g_cm3": 6.947, "optical_permittivity_zz": 3.291, "gap_ev": {"r2scan": 4.619, "hse06": 5.757, "dielectric_dependent_pbe0": 7.048, "dielectric_dependent_pbe0_with_vibrations": 6.89}, "cations": {"Hf": {"anions_around": 6.107, "median_bond_angstrom": 2.1}, "Si": {"anions_around": 4.0, "median_bond_angstrom": 1.634}}, "largest_force_left_ev_angstrom": 0.066, "structure_from_learned_potential": {"lattice_angstrom": [[11.527, 0.0, 0.0], [0.0, 11.527, 0.0], [0.0, 0.0, 11.527]], "sites_fractional": [["Hf", 0.0166, 0.8173, 0.2953], ["O", 0.2844, 0.2463, 0.9148], ["O", 0.4124, 0.7406, 0.727], ["Hf", 0.838, 0.5115, 0.6904], ["O", 0.7824, 0.0839, 0.1187], ["O", 0.53, 0.1091, 0.3782], ["O", 0.2724, 0.0129, 0.2526], ["O", 0.1198, 0.8805, 0.8734], ["O", 0.8072, 0.5987, 0.0666], ["O", 0.2183, 0.6194, 0.168], ["O", 0.7068, 0.9807, 0.2879], ["O", 0.4947, 0.9684, 0.1903], ["O", 0.8586, 0.2872, 0.4806], ["O", 0.2669, 0.6138, 0.565], ["Si", 0.1997, 0.5881, 0.3056], ["Hf", 0.4811, 0.7959, 0.5645], ["Si", 0.5127, 0.454, 0.9366], ["O", 0.1699, 0.7244, 0.3519], ["Hf", 0.9954, 0.2781, 0.5818], ["Hf", 0.7111, 0.3451, 0.4199], ["O", 0.7126, 0.2009, 0.7851], ["Hf", 0.5768, 0.3026, 0.6993], ["Hf", 0.1714, 0.7876, 0.5274], ["O", 0.5181, 0.384, 0.4138], ["O", 0.8513, 0.8055, 0.6842], ["O", 0.4274, 0.3926, 0.6525], ["O", 0.327, 0.1229, 0.492], ["Hf", 0.2825, 0.7953, 0.8269], ["O", 0.4261, 0.1888, 0.7088], ["O", 0.9774, 0.4589, 0.5706], ["O", 0.8868, 0.1447, 0.894], ["O", 0.6858, 0.9621, 0.8745], ["Hf", 0.7239, 0.8067, 0.814], ["Hf", 0.5848, 0.8345, 0.2893], ["O", 0.2538, 0.7008, 0.9636], ["Si", 0.229, 0.737, 0.095], ["O", 0.9066, 0.8451, 0.4318], ["O", 0.3436, 0.0648, 0.0407], ["O", 0.517, 0.3222, 0.8746], ["Hf", 0.2198, 0.0791, 0.904], ["Hf", 0.0088, 0.9103, 0.0097], ["O", 0.9244, 0.673, 0.2846], ["Hf", 0.0041, 0.782, 0.7565], ["Hf", 0.1969, 0.0991, 0.3818], ["Hf", 0.608, 0.1227, 0.2125], ["Si", 0.8354, 0.012, 0.2326], ["O", 0.1029, 0.806, 0.1184], ["Hf", 0.4795, 0.5642, 0.3819], ["O", 0.584, 0.1618, 0.0338], ["O", 0.2069, 0.1381, 0.7356], ["Si", 0.8571, 0.2025, 0.7694], ["Hf", 0.398, 0.5637, 0.687], ["Hf", 0.955, 0.0016, 0.511], ["Hf", 0.2881, 0.3083, 0.7387], ["O", 0.7812, 0.9873, 0.5469], ["O", 0.9134, 0.9076, 0.1706], ["O", 0.6437, 0.4839, 0.9746], ["O", 0.8155, 0.6182, 0.5547], ["O", 0.0853, 0.0608, 0.0077], ["O", 0.9036, 0.3337, 0.7401], ["O", 0.0664, 0.1439, 0.4915], ["O", 0.4703, 0.546, 0.8438], ["O", 0.3189, 0.8812, 0.5653], ["O", 0.7979, 0.4842, 0.3527], ["O", 0.7835, 0.6006, 0.8283], ["O", 0.6357, 0.785, 0.6616], ["O", 0.3198, 0.5271, 0.3409], ["O", 0.6609, 0.7607, 0.1642], ["Hf", 0.1267, 0.5391, 0.6471], ["O", 0.9189, 0.0589, 0.3326], ["O", 0.0548, 0.8969, 0.6218], ["O", 0.6023, 0.8825, 0.4645], ["O", 0.0909, 0.5102, 0.3462], ["O", 0.8986, 0.8339, 0.8986], ["O", 0.2515, 0.2497, 0.3259], ["O", 0.4322, 0.4159, 0.0458], ["O", 0.9967, 0.6012, 0.7527], ["O", 0.6984, 0.2461, 0.2863], ["O", 0.3267, 0.8377, 0.1186], ["O", 0.9217, 0.1326, 0.6638], ["O", 0.6468, 0.7185, 0.9369], ["O", 0.456, 0.2254, 0.2022], ["O", 0.7051, 0.7209, 0.3756], ["Hf", 0.7606, 0.7917, 0.5261], ["Hf", 0.4166, 0.248, 0.3714], ["O", 0.6323, 0.2242, 0.552], ["O", 0.505, 0.6155, 0.5523], ["O", 0.5883, 0.55, 0.2549], ["O", 0.5104, 0.9877, 0.631], ["Hf", 0.4271, 0.2458, 0.0256], ["O", 0.3286, 0.964, 0.818], ["Hf", 0.6233, 0.052, 0.5193], ["Hf", 0.7431, 0.6218, 0.2283], ["Si", 0.7214, 0.6006, 0.9576], ["Hf", 0.725, 0.1039, 0.9463], ["O", 0.4557, 0.746, 0.3764], ["O", 0.1729, 0.7311, 0.7122], ["O", 0.1098, 0.929, 0.4101], ["O", 0.0444, 0.6667, 0.5333], ["Hf", 0.3461, 0.0452, 0.6528], ["O", 0.6886, 0.4264, 0.6571], ["O", 0.2524, 0.4867, 0.7654], ["Si", 0.3576, 0.9725, 0.1514], ["Hf", 0.9422, 0.5618, 0.4241], ["O", 0.1567, 0.3488, 0.6275]]}, "structure_after_r2scan": {"lattice_angstrom": [[11.532, 0.013, 0.061], [0.013, 11.416, 0.322], [0.061, 0.322, 11.475]], "sites_fractional": [["Hf", 0.0171, 0.8153, 0.2981], ["O", 0.2833, 0.2396, 0.9054], ["O", 0.4076, 0.7374, 0.7257], ["Hf", 0.8417, 0.5054, 0.7053], ["O", 0.7739, 0.0799, 0.1173], ["O", 0.5264, 0.1274, 0.3748], ["O", 0.2794, 0.0159, 0.2588], ["O", 0.1179, 0.8881, 0.8737], ["O", 0.8047, 0.581, 0.0734], ["O", 0.2116, 0.6153, 0.1756], ["O", 0.7035, 0.9962, 0.3047], ["O", 0.4969, 0.9655, 0.1944], ["O", 0.8826, 0.3384, 0.4654], ["O", 0.2681, 0.6227, 0.5686], ["Si", 0.1987, 0.5852, 0.3163], ["Hf", 0.4757, 0.8028, 0.5623], ["Si", 0.5149, 0.4469, 0.9303], ["O", 0.1715, 0.7237, 0.3538], ["Hf", 0.0028, 0.2808, 0.5839], ["Hf", 0.713, 0.3424, 0.404], ["O", 0.7145, 0.1868, 0.7875], ["Hf", 0.5822, 0.2937, 0.6958], ["Hf", 0.167, 0.787, 0.5279], ["O", 0.5327, 0.3976, 0.3906], ["O", 0.8471, 0.7881, 0.6895], ["O", 0.4347, 0.3911, 0.643], ["O", 0.3238, 0.138, 0.486], ["Hf", 0.2797, 0.7943, 0.8234], ["O", 0.4316, 0.1827, 0.706], ["O", 0.9826, 0.461, 0.596], ["O", 0.8839, 0.0984, 0.8871], ["O", 0.6656, 0.9443, 0.8761], ["Hf", 0.7169, 0.7925, 0.8181], ["Hf", 0.5908, 0.8245, 0.2873], ["O", 0.2562, 0.706, 0.9701], ["Si", 0.2242, 0.738, 0.1008], ["O", 0.9009, 0.8482, 0.4274], ["O", 0.3433, 0.0573, 0.0399], ["O", 0.5167, 0.3169, 0.8684], ["Hf", 0.221, 0.0712, 0.9], ["Hf", 0.0009, 0.9215, 0.0058], ["O", 0.9263, 0.6677, 0.2936], ["Hf", 0.9984, 0.7804, 0.7643], ["Hf", 0.1965, 0.1082, 0.3757], ["Hf", 0.6058, 0.1274, 0.2079], ["Si", 0.8324, 0.0191, 0.2387], ["O", 0.0977, 0.808, 0.1159], ["Hf", 0.4824, 0.5817, 0.3799], ["O", 0.5774, 0.1518, 0.0266], ["O", 0.2079, 0.1358, 0.7284], ["Si", 0.8586, 0.1811, 0.7695], ["Hf", 0.4033, 0.5615, 0.6839], ["Hf", 0.9524, 0.0035, 0.506], ["Hf", 0.2937, 0.3046, 0.7317], ["O", 0.7807, 0.9801, 0.5514], ["O", 0.925, 0.9259, 0.18], ["O", 0.6425, 0.4648, 0.9829], ["O", 0.8167, 0.6053, 0.5591], ["O", 0.0884, 0.0665, 0.0068], ["O", 0.9089, 0.3149, 0.7492], ["O", 0.0654, 0.1506, 0.4858], ["O", 0.4869, 0.5463, 0.8341], ["O", 0.3109, 0.8874, 0.5677], ["O", 0.7777, 0.4954, 0.3421], ["O", 0.7791, 0.5975, 0.8371], ["O", 0.6314, 0.7823, 0.6645], ["O", 0.3235, 0.5281, 0.3519], ["O", 0.7198, 0.8066, 0.1748], ["Hf", 0.1276, 0.5438, 0.657], ["O", 0.9082, 0.0774, 0.3362], ["O", 0.0465, 0.8938, 0.6215], ["O", 0.6034, 0.8799, 0.458], ["O", 0.0921, 0.5033, 0.3628], ["O", 0.8932, 0.8325, 0.9021], ["O", 0.25, 0.2586, 0.3079], ["O", 0.4223, 0.4109, 0.0323], ["O", 0.9965, 0.5972, 0.7672], ["O", 0.7057, 0.2502, 0.2715], ["O", 0.3232, 0.8329, 0.1337], ["O", 0.9166, 0.1285, 0.6526], ["O", 0.6417, 0.7047, 0.9532], ["O", 0.4558, 0.232, 0.1932], ["O", 0.7018, 0.7122, 0.3874], ["Hf", 0.7598, 0.7844, 0.5301], ["Hf", 0.413, 0.2646, 0.3581], ["O", 0.6515, 0.2247, 0.5455], ["O", 0.5094, 0.6178, 0.5501], ["O", 0.5722, 0.6372, 0.2385], ["O", 0.5098, 0.9885, 0.6129], ["Hf", 0.4215, 0.2387, 0.0174], ["O", 0.3331, 0.9604, 0.8145], ["Hf", 0.6301, 0.0497, 0.5012], ["Hf", 0.7582, 0.6432, 0.225], ["Si", 0.7168, 0.585, 0.9667], ["Hf", 0.714, 0.0809, 0.9449], ["O", 0.4436, 0.7586, 0.3864], ["O", 0.1663, 0.7283, 0.7168], ["O", 0.1046, 0.9323, 0.4057], ["O", 0.0433, 0.6624, 0.5324], ["Hf", 0.3471, 0.0466, 0.6464], ["O", 0.6917, 0.4225, 0.6819], ["O", 0.2602, 0.4792, 0.7662], ["Si", 0.3591, 0.9674, 0.1578], ["Hf", 0.9326, 0.5356, 0.4327], ["O", 0.1617, 0.3501, 0.6232]]}, "run_times": ["r²SCAN and HSE06 on the channel's crystal in our DFT code (8 atoms): 44 s on 16 vCPUs (Intel Xeon).", "melt, quench and vibrations of the glass with PET-MAD, 6 runs (105 atoms): 2,193 to 2,435 s each on 4 vCPUs (AMD EPYC).", "r²SCAN relaxation of the glass in our DFT code, 6 runs (105 atoms): 224 to 977 s each on 16 vCPUs (AMD EPYC, Intel Xeon).", "levels of the glass in our DFT code, once with HSE06 and twice with dielectric-dependent PBE0, 6 runs (105 atoms): 405 to 776 s each on 16 vCPUs (AMD EPYC, Intel Xeon).", "melt and quench of the insulator on the channel with PET-MAD, 10 runs (224 atoms): 587 to 1,553 s each on 16 vCPUs (AMD EPYC, Intel Xeon).", "r²SCAN relaxation of the stack in our DFT code, 10 runs (224 atoms): 301 to 826 s each on 16 vCPUs (AMD EPYC, Intel Xeon)."]}